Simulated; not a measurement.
{"formula": "KHTeOF4", "space_group": "P2_1", "property": "second-order optical susceptibility", "method": {"name": "r²SCAN perturbation theory to third order, for the electrons at low frequency with the ions held", "program": "The DFT code, with our own scripts for the figures over directions", "known_error": "In our tests on 17 crystals with gaps over 1.5 eV in r²SCAN, a main entry was typically 15% from the one measured with infrared light and at worst 3 times it, in NaNO₂, and small entries were far rougher."}, "notes": ["The response has local fields but no excitons, and keeps r²SCAN's own gap, which is about 5.8 eV on its k-mesh, though a mesh can miss the band edges.", "d is half of χ⁽²⁾, in Voigt's notation with x along a, y along b and z normal to both. Symmetry, and Kleinman's at low frequency, gives the entries that aren't listed, and all change sign in the inverted crystal.", "A powder's d is Kurtz and Perry's root mean square over orientations, which ignores phase matching. The largest d is a size, without its sign.", "Miller's ratio is the powder's d over the cube of the mean linear susceptibility.", "The groups that contain hydrogen are held in one orientation here. In a real crystal such groups often turn or are disordered, which can average their share of the effect away.", "The values leave out spin–orbit coupling.", "The remaining notes are on the crystal's structure and ground state.", "The gap of a halide in r²SCAN is typically 25 to 35% too narrow, by our tests."], "caution": "The crystal's structure or ground state is in some doubt; see the notes after the results.", "structure": {"cell": {"a": 4.965, "b": 6.824, "c": 7.575, "beta": 105.94}, "sites": [["K", "2a", 0.1686, 0, 0.2911], ["H", "2a", 0.25, 0.4582, 0.3713], ["Te", "2a", 0.4436, 0.9358, 0.8294], ["O", "2a", 0.4304, 0.393, 0.3844], ["F", "2a", 0.0866, 0.0158, 0.6321], ["F", "2a", 0.1722, 0.3418, 0.0387], ["F", "2a", 0.3389, 0.6509, 0.7809], ["F", "2a", 0.4009, 0.7038, 0.179]], "relaxed_in": "r²SCAN", "starting_structure": "a calculated one from the Materials Project"}, "values": {"powder_d_pm_per_V": 0.17, "largest_d_with_pump_and_harmonic_polarised_alike_pm_per_V": 0.29, "light_polarised_for_that_d": "at θ = 44° from z and φ = 126° from x", "d_pm_per_V": {"d23": -0.17, "d14": 0.16, "d22": 0.05, "d16": 0.03}, "refractive_indices_for_light_polarised": {"at θ = 25° from z and φ = 180° from x": 1.46, "along b": 1.511, "at θ = 65° from z and φ = 0° from x": 1.522}, "miller_ratio_pm_per_V": 0.09}, "ground_state": {"method": "r²SCAN", "program": "dft", "energy_above_hull_meV_per_atom": 0, "magnetic_order": "none"}, "notes_on_the_results": {"notes": ["The remaining notes are on the crystal's structure and ground state.", "The crystal's relaxation moved far from the starting structure."]}, "run_times": {"this_property": ["r²SCAN DFPT Raman tensors and χ⁽²⁾ with their ground state (16 atoms, 24 k-points, 36-point k-mesh for the density and further k-points of its own for the field's response): 44 s on 16 vCPUs (AMD EPYC)."]}}